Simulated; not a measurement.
{"defect": "a dangling bond on Ge, backed by three Ge", "passivant": "Cl", "place": "1.5 Å into the Ge from interface 2, Ge(001) under GeO₂", "stack": "GeO₂ on Ge(001)", "series": ["one dangling bond's passivants (at H101, a dangling bond on Ge, backed by three Ge) in a stack of GeO₂ on Ge(001), by the passivant", "Cl on the dangling bonds in a stack of GeO₂ on Ge(001)"], "model": "The clean cell has 193 atoms and is 11.4 × 11.4 Å in the plane. It repeats 18 Å of Ge and 11 Å of amorphous GeO₂, with no vacuum. In the plane the Ge has r²SCAN's lattice constant (a = 5.677 Å). The film is one small, fully bonded network of about 3.6 g/cm³, which stands in for the glass. The channel's atoms with one, two and three bonds to O number 4, 4 and 0 at interface 1, and 1, 4 and 3 at interface 2. The cell is one of 48 networks that were annealed by switching bonds under a model of springs, with six H atoms on chosen sorts of site. The learned potential PET-MAD relaxed the lowest, and r²SCAN chose among eight for a low energy, a clean gap, a small field in the channel and a usual density. The cell was aged until 47 anneals and pushes with PET-MAD proposed nothing that r²SCAN put 0.01 eV lower. r²SCAN then relaxed its atoms and its period. A real interface has many local structures, and this is only one.", "method": "Plane-wave PAW DFT in our DFT code, with waves that fade out about a cutoff of 510 eV and end at 561, the one k-point (¼, ¼, ¼) and 0.01 eV of Gaussian smearing. The meta-GGA r²SCAN and the screened hybrid HSE06 each relaxed all the atoms, at a fixed lattice. The learned potential PET-MAD, which knows no charge, relaxed 10 starts of the bare defect and 40 with the passivant, and proposed their forms. Rough neutral single points, and then the relaxed states' orbitals, suggested which charges could be stable with the Fermi level between about -1.6 and 2.0 eV on HSE06's scale below. No charge past ±4 was tried, nor past ±2 in a cell that differs from the clean one only by an O atom or an added H. r²SCAN relaxed the likeliest forms, and any that were built by rule, with the charge +1, 0 or −1 when bare and 0 with the passivant. In each charge that the passivated one held, it also relaxed any new form among the lowest two that another learned potential found from those forms and 32 or more distortions. For the passivated defect that search had two rounds, whose starts and forms are counted together, repeats included. The second had more and other distortions, and handed up to twice as many forms to r²SCAN. HSE06 relaxed the lowest of them, and further starts. Each charge's lowest state was then solved again with a free spin and a search for lower electronic states. A charge counts only if it stays at the defect, and its periodic images are removed by this study's own solution of Komsa and Pasquarello's model for layered dielectrics. The single points are only of the charges that HSE06 holds. So small a cell can't show a shallow level. A layer's band edges are calculated apart, in the same functional on a k-mesh, and lined up by the potential at its inner atoms. They are the bulk material's, and lack a thin layer's confinement, though a monolayer's are those of the lone sheet. A crystal's have r²SCAN's shift from spin–orbit coupling, which nothing else has, and a glass's lie in the tails of its bands. No energy has vibrations or temperature.", "known_errors": "Against 10 measured activation energies of H₂'s reaction with dangling bonds and of the H's loss, with zero-point terms, HSE06 was 0.35 eV off on average (16% of their size). That missed our marks, but beat predicting no change between like cases. The others' mean misses were: HISS 0.36 eV (17%), r²SCAN 0.39 eV (18%). At the Si and Ge of a channel, its barriers counted from H₂ in the gas were on average 0.33 eV too low (21%), and its energies to free an H atom 0.48 eV too high (18%). Some of the measured barriers count from H₂ dissolved in the oxide, which could move that first error by 0.1 eV (6%) either way. Those are all in Si, SiGe, SiC or SiO₂, and no other material's, passivant's or step's energy was checked. r²SCAN's anharmonic X–H stretches were on average 2.6% from 12 measured ones, some of them on free surfaces. That failed our check, as it did no better between like cases than predicting no change. Against 10 measured levels of dangling bonds at Si and SiC under SiO₂, HSE06 was 0.58 eV off on average (28% of the gap). That failed our check, as it did no better between like cases than predicting no change. On Si its +1/0 levels were on average 0.31 eV too low (28%), and its 0/−1 levels 0.13 eV too high (12%). On SiC those of a C adatom over a second-layer C, which may not be the measured centre, were 2.01 eV too high (62%). Against 46 measured levels of main-group defects in bulk crystals, placed in the middle of such stacks' channels, HSE06 gave a value for 43, and was 0.13 eV off on average (7% of the gap). That missed our marks, but beat predicting no change between like cases. Against 24 measured levels of transition metals placed likewise, HSE06 was 0.18 eV off on average (13% of the gap). That passed our check. Against 9 measured levels in insulators, which are less surely assigned, HSE06 gave a value for 7, and was 0.54 eV off on average (8% of the insulator's calculated gap), mostly too low. That missed our marks, but beat predicting no change between like cases. Against 36 measured valence offsets at insulators, HSE06 was 0.73 eV off on average (36% of their size), mostly too low. That missed our marks, but beat predicting no change between like cases. HSE06's isotropic hyperfine couplings were a median of 22% from 9 measured ones. That missed our marks, but beat predicting no change between like cases. This stack's HSE06 barrier for holes from Ge into amorphous GeO₂, as a mean over its interfaces, is 0.64 eV (16%) under the median of 3 laboratories' measurements, which span 0.9 eV. A 4×4 k-mesh moved r²SCAN's formation energies of seven defects by up to 0.03 eV (about 1%) in a stack on Si that is 12 Å wide, and a Si vacancy's by 0.18 eV (about 5%) in one of 11 Å. The search for forms had one round unless the method says two, and it can miss a lower one, above all in a glass. After one round, a harder search put some charge over 0.1 eV lower in r²SCAN in 18 of 70 random defects, by 0.55 eV on average (19% of those formation energies) and up to 1.3. After two, a third round did so in 8 of 50 others, by 0.47 eV on average (23% of those formation energies) and up to 1.0. A state with fewer than two unpaired electrons had our DFT code's light search for lower electronic states, and its standard one lowered none of 180 such states. In 139 defects, VASP's r²SCAN levels on the same structures differed by 0.02 eV on average (0.8% of the first layer's HSE06 gap). In 73 cases drawn at random, a wider search from another seed found a passivated form over 0.1 eV lower in r²SCAN for 21, by up to 3.44 eV (74% of its binding energy). In 69 cases, VASP's r²SCAN binding energy on the same structures differed by 0.03 eV on average (0.5%).", "notes": ["The stack was built round an H atom at this site, so a larger passivant may have less room than one that was there as the insulator grew.", "In each charge the search preferred forms in which the passivant stays as a cap on that atom. One with other bonds can be lower.", "Bare: At a level outside the gap of Ge, one of the two charges would in time give its carrier to those bands. It stays at the defect here, since this thin cell's gap is wider or its own atoms hold it.", "With the passivant: No other charge was run, as no form had an orbital at the defect that could take one in that range. This cell can't show a shallow level."], "conventions": "Edges, levels and orbitals count from each functional's own valence edge of Ge, where that layer comes nearest to the bare defect. A built-in field makes that edge vary with depth, which moves any energy that changes the charge. A binding energy is what it takes to remove the passivant, and a reaction energy is negative where passivation gives energy off. An energy at an edge or at mid-gap has the Fermi level there in Ge, and each defect in its lowest held charge. Atoms keep their numbers in the clean stack, added ones follow those, and z runs across the layers. Each near atom is at its periodic image nearest the defect, so a bond may cross the cell's edge. An IAO charge is an atom's charge in our DFT code's intrinsic atomic orbitals.", "band_edges_eV": {"HSE06": {"Ge": {"valence": 0.0, "conduction": 0.67}, "amorphous GeO₂": {"valence": -3.17, "conduction": 2.01}}, "HISS": {"Ge": {"valence": 0.0, "conduction": 0.93}, "amorphous GeO₂": {"valence": -3.67, "conduction": 2.62}}, "TASK": {"Ge": {"valence": 0.0, "conduction": 0.73}, "amorphous GeO₂": {"valence": -2.78, "conduction": 2.45}}, "r²SCAN": {"Ge": {"valence": 0.0, "conduction": 0.26}, "amorphous GeO₂": {"valence": -2.48, "conduction": 1.46}}, "G₀W₀ from HSE06, in the bulk crystal, on HSE06's scale, with no like correction to the defect's levels": {"known_error": "G₀W₀'s edges aren't shown to be better than the hybrids'.", "Ge": {"valence": -0.51, "conduction": 0.27}}}, "binding_energy_eV": {"against a free Cl atom": {"with both in charge 0": {"HSE06": 2.64, "HISS": 2.69, "r²SCAN": 2.8}, "at the valence edge": {"HSE06": 2.64, "HISS": 2.69, "r²SCAN": 2.63}, "at mid-gap": {"HSE06": 2.33, "HISS": 2.5, "r²SCAN": 2.5}, "at the conduction edge": {"HSE06": 2.0, "HISS": 2.04, "r²SCAN": 2.37}}}, "reaction_energy_at_mid-gap_eV": {"exchanging atoms with Cl₂ molecules": {"HSE06": -1.02, "HISS": -1.3, "r²SCAN": -1.2}, "from HCl, giving off 1/2 H₂": {"HSE06": -0.04, "HISS": -0.28, "r²SCAN": -0.23}}, "effect on the gap of Ge": {"bare, it has a deep level in the gap; with the passivant, it is neutral across the gap": ["HSE06", "HISS"], "bare, it has the charge −1 across the gap, as a fixed charge or an ionised acceptor; with the passivant, it is neutral across the gap": ["r²SCAN"]}, "lowest_held_charges_as_the_Fermi_level_rises_through_that_gap": {"bare": {"HSE06": ["0", "−1"], "HISS": ["0", "−1"], "TASK": ["−1"], "r²SCAN": ["−1"]}, "passivated": {"HSE06": ["0"], "HISS": ["0"], "r²SCAN": ["0"]}}, "charge_transition_levels_eV": {"bare": {"+1/0": {"HSE06": -0.5, "HISS": -0.43}, "0/−1": {"HSE06": 0.02, "HISS": 0.27, "TASK": -0.08, "r²SCAN": -0.17}}, "passivated": "No deep level was found."}, "agreement_of_the_functionals": {"spread_of_the_binding_energy_at_mid-gap": "0.17 eV, or 7% of HSE06's binding energy", "all_give_the_reaction_with_the_elements_one_sign": true, "all_give_one_effect_on_the_gap": false}, "bare_at_mid-gap_in_HSE06": [{"charge": "−1", "net_spin_moment_mu_B": 0, "atoms": [{"atom": "Ge6", "bonds_angstrom": {"Ge16": 2.471, "Ge100": 2.473, "Ge9": 2.493}, "bond_angles_degrees": [95.8, 98.0, 103.7], "iao_charge": -0.21, "iao_charge_in_the_clean_stack": -0.02}], "largest_move_of_a_host_atom_angstrom": {"within 5 Å": 0.57, "beyond": 0.06}, "localised_orbitals": [{"eV": -0.4, "spin": "both", "filling": 1.0, "share_on_the_near_atoms": 0.59, "largest_shares": {"Ge6": 0.3, "Ge9": 0.07, "Ge16": 0.07, "Ge21": 0.05}}], "included_correction_for_periodic_images_eV": 0.05}], "passivated_in_HSE06": [{"charge": "0", "net_spin_moment_mu_B": 0, "atoms": [{"atom": "Cl194", "bonds_angstrom": {"Ge6": 2.203}, "iao_charge": -0.26}, {"atom": "Ge6", "bonds_angstrom": {"Cl194": 2.203, "Ge16": 2.405, "Ge100": 2.411, "Ge9": 2.44}, "bond_angles_degrees": [88.5, 92.3, 114.2, 114.7, 116.0, 122.4], "iao_charge": 0.15, "iao_charge_in_the_clean_stack": -0.02}], "new_bonds_angstrom": {"Ge6–Cl194": 2.2}, "largest_move_of_a_host_atom_angstrom": {"within 5 Å": 0.54, "beyond": 0.36}, "included_correction_for_periodic_images_eV": 0.0, "near_atoms_angstrom": {"Ge6": [-0.42, -0.91, 0.47], "Cl194": [0.42, 0.91, -0.47], "Ge16": [-1.69, 0.52, 1.93], "Ge100": [-1.55, -1.54, -1.56], "Ge9": [1.24, -2.34, 1.54], "O149": [-0.34, -1.61, -2.81], "O168": [1.81, 0.35, -2.95], "O176": [-2.77, -0.41, -2.13], "Ge7": [-2.89, 2.03, 0.45], "Ge24": [-0.09, 1.96, 3.03], "O174": [-1.82, 3.22, -0.37], "Ge11": [1.26, 3.31, 1.42], "Ge116": [0.5, -0.42, -3.81], "Ge3": [3.12, 2.39, 0.02], "Ge128": [2.43, 1.93, -2.46], "O160": [-2.27, -3.14, -1.34], "O178": [1.08, 2.98, -2.88], "Ge8": [-0.55, 4.38, 0.1], "Ge22": [-0.27, -3.81, 2.87]}}], "run_times": ["r²SCAN relaxation in our DFT code, 8 runs (192 to 193 atoms): 111 to 294 s each on 16 vCPUs (AMD EPYC).", "search of the defect's forms with the learned potential PET-MAD, 3 runs (192 to 193 atoms): 124 to 198 s each on 16 vCPUs (AMD EPYC, Intel Xeon).", "r²SCAN single point with a search for lower states in our DFT code, 3 runs (192 to 193 atoms): 155 to 267 s each on 16 vCPUs (AMD EPYC).", "r²SCAN rough single points on the proposed forms in our DFT code, 3 runs (192 to 193 atoms): 126 to 168 s each on 16 vCPUs (AMD EPYC, AMD EPYC 9755, Intel Xeon 6975P-C).", "HSE06 relaxation in our DFT code (193 atoms): 317 s on 32 vCPUs (AMD EPYC).", "HSE06 single point with a search for lower states in our DFT code, 4 runs (192 to 193 atoms): 40 to 51 s each on one H200.", "HSE06 relaxation in our DFT code, 3 runs (192 atoms): 18 to 32 s each on one H200.", "HISS single point with a search for lower states in our DFT code, 4 runs (192 to 193 atoms): 55 to 70 s each on one H200.", "TASK single point with a search for lower states in our DFT code, 4 runs (192 to 193 atoms): 150 to 564 s each on 16 vCPUs (AMD EPYC).", "r²SCAN relaxation in our DFT code, 4 runs (193 atoms): 13 to 29 s each on one H100.", "relaxations with a learned potential, and not DFT, 2 runs (193 atoms): 4 to 16 s each on one shared H100.", "r²SCAN single point with a search for lower states in our DFT code (193 atoms): 20 s on one H100.", "HSE06 relaxation in our DFT code (193 atoms): 20 s on one H100.", "HSE06 single point with a search for lower states in our DFT code (193 atoms): 52 s on one H100.", "HISS single point with a search for lower states in our DFT code (193 atoms): 60 s on one H100."]}